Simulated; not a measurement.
{"material": "Rh₃Te₂ on 4H-SiC(000-1)", "family": "contacts to silicon carbide", "design": {"semiconductor": "4H-SiC", "face": "(000-1)", "contact": "Rh3Te2"}, "name": "Rh₃Te₂ on 4H-SiC(000-1)", "semiconductor": "4H-SiC", "semiconductor_face": "(000-1)", "contact": "Rh3Te2", "contact_structure": "relaxed from COD 2310516", "contact_space_group": "Cmcm", "spin": "none, so any magnetic order is left out", "terminating_element": null, "segregated_element": null, "method": "Periodic cells of alternating semiconductor and contact, each with two interfaces and its own orientation of the contact, which takes the strain. The learned potential PET-MAD chose each cell's endings and arrangement. Our DFT code then relaxed all but the semiconductor's middle in r²SCAN (PAW, 480 eV). A barrier joins r²SCAN's Fermi level to the bulk's HSE06 band edges through the electrostatic potential in that middle, with spin–orbit coupling in the valence edge. It is the named face's, and the interface energy is the mean of that face's and the opposite one's. The interface energy is against the bulk semiconductor and the strained contact, whose strain energy is the learned potential's, at the chemical potentials given, which are in the middle of any range that is left free, and against the pure element for any added atoms. That with no reservoir has each cell at the potentials that favour it least, of those that the two crystals allow. A relaxation has settled once its forces are under 0.12 eV/Å and the next step promises under 0.03 eV, or once they are under 0.35 eV/Å and two steps have gained under 0.03 eV.", "check_against_measurements": {"summary": "This method failed its comparison with measurements on such contacts. Against 8 published barriers of cleanly laid or reacted contacts on bare 6H-SiC, it was 0.39 eV off (root mean square), and 0.18 eV too high on average. Seven more, on oxygen-covered 3C-SiC, were 0.71 eV too low. Over all 15, the difference between two contacts was 0.51 eV off, which is worse than the 0.41 eV of predicting none, and had the right sign in only 12 of 23 pairs that differ by 0.2 eV or more. Most compounds, and interface energies, are unchecked. The calculated gaps are 0.11 to 0.14 eV under the measured ones in Hara's thesis (Kyoto University). So these values are this method's, and aren't known to be a real contact's.", "properties": {}}, "notes": ["on this polar face the barrier is rough, as the potential's slope in the semiconductor's middle is followed in a straight line to the face", "every interface is clean and at 0 K; the search lets the outer 3 to 4 Å of each crystal mix, which for a reactive metal can take up most or all of the contact, as that may be only 11 Å thick", "the search is short and can miss the lowest arrangement, and the barriers have no image lowering or band bending", "the k-mesh is shifted to leave out the zone's centre, so states at a band's very edge aren't sampled; a negative barrier means that the Fermi level lies in the band, and its size is rough", "VASP supplied the band edges' small steps from the k-mesh to the true extrema, and the spin–orbit shift", "the search could add or remove outer atoms, so the element that meets the contact needn't be the one that usually ends this face"], "caution": "Some of these results are doubtful; see the notes after them.", "electron_barrier_eV": 1.2, "hole_barrier_eV": 1.93, "hse06_band_gap_eV": 3.14, "interface_energy_J_per_m2": 0.7, "interface_energy_with_no_reservoir_J_per_m2": 1.18, "values_are": "means over the cells", "cells_without_a_result": 0, "barrier_standard_error_eV": 0.21, "barrier_standard_error_is": "from these cells' scatter", "chemical_potentials_against_the_elements_eV": {"Si": -0.36, "C": -0.36, "Rh": -0.23, "Te": -0.35}, "cells": [{"contact_face": "(001)", "contact_strains_percent": [-1.9, -4.3], "area_angstrom2": 65.5, "formula": "C64Rh39Si74Te24", "electron_barrier_eV": 0.99, "hole_barrier_eV": 2.15, "interface_energy_J_per_m2": 0.64, "rough_electron_barrier_at_the_opposite_face_eV": 1.71, "k_mesh": [4, 4, 1], "largest_force_eV_per_angstrom": 0.043, "relaxation_settled": true, "thickest_mixed_layer_angstrom": 1.7, "contact_atoms": 63, "contact_atoms_over_3.6_angstrom_from_the_semiconductors": 39, "structure_from_the_learned_potential": {"lattice_angstrom": [[6.152, 5.327, 0.0], [-6.152, 5.327, 0.0], [2.699, -2.026, 40.886]], "species": ["Te", "Rh", "Te", "Rh", "Te", "Rh", "Te", "Rh", "Te", "Rh", "Rh", "Te", "Si", "Rh", "Rh", "Si", "Si", "Si", "Si", "Si", "Si", "Si", "Si", "C", "C", "C", "C", "C", "C", "C", "C", "Si", "Si", "Si", "Si", "Si", "Si", "Si", "Si", "C", "C", "C", "C", "C", "C", "C", "C", "Si", "Si", "Si", "Si", "Si", "Si", "Si", "Si", "C", "C", "C", "C", "C", "C", "C", "C", "Si", "Si", "Si", "Si", "Si", "Si", "Si", "Si", "C", "C", "C", "C", "C", "C", "C", "C", "Si", "Si", "Si", "Si", "Si", "Si", "Si", "Si", "C", "C", "C", "C", "C", "C", "C", "C", "Si", "Si", "Si", "Si", "Si", "Si", "Si", "Si", "C", "C", "C", "C", "C", "C", "C", "C", "Si", "Si", "Si", "Si", "Si", "Si", "Si", "Si", "C", "C", "C", "C", "C", "C", "C", "C", "Si", "Si", "Si", "Si", "Si", "Si", "Si", "Si", "C", "C", "C", "C", "C", "C", "C", "C", "Si", "Si", "Si", "Si", "Si", "Si", "Si", "Si", "Rh", "Rh", "Rh", "Rh", "Rh", "Rh", "Rh", "Si", "Te", "Te", "Te", "Rh", "Rh", "Rh", "Te", "Te", "Te", "Rh", "Rh", "Rh", "Rh", "Rh", "Rh", "Te", "Te", "Te", "Rh", "Rh", "Rh", "Te", "Te", "Te", "Rh", "Rh", "Rh", "Rh", "Rh", "Rh", "Te", "Te", "Te", "Rh", "Rh", "Rh", "Te", "Te", "Te", "Rh", "Rh", "Rh"], "cartesian_positions_angstrom": [[-2.102, 5.538, -15.537], [-4.634, 5.743, -15.534], [-2.107, 1.959, -15.477], [1.716, 3.611, -15.38], [4.28, 3.73, -15.327], [1.912, 6.231, -14.246], [1.271, 1.856, -13.381], [-3.082, 5.272, -12.884], [1.429, 8.442, -12.866], [5.927, 5.177, -12.84], [-1.358, 2.546, -12.832], [-0.31, 5.29, -12.781], [3.703, 5.795, -12.803], [-1.376, 7.882, -12.732], [2.248, 4.012, -12.429], [-3.076, 5.342, -10.523], [6.109, 5.327, -10.493], [-1.52, 2.634, -10.492], [-1.519, 7.982, -10.439], [1.604, 2.762, -10.386], [3.033, 5.251, -10.379], [1.547, 8.013, -10.3], [-0.032, 5.329, -10.26], [-4.629, 6.252, -9.872], [-3.049, 3.559, -9.798], [4.585, 6.196, -9.788], [1.527, 6.22, -9.764], [0.006, 3.544, -9.755], [0.009, 8.895, -9.757], [-1.567, 6.215, -9.743], [3.135, 3.532, -9.658], [-4.616, 6.223, -7.933], [-3.061, 3.561, -7.895], [4.608, 6.21, -7.893], [-0.001, 8.891, -7.87], [-1.554, 6.218, -7.863], [0.002, 3.543, -7.864], [1.536, 6.221, -7.848], [3.094, 3.546, -7.812], [-4.605, 4.45, -7.277], [-0.002, 1.767, -7.268], [3.077, 7.111, -7.259], [-0.007, 7.109, -7.248], [-1.532, 4.44, -7.249], [1.538, 4.442, -7.241], [-3.09, 7.093, -7.238], [4.625, 4.449, -7.227], [0.001, 1.772, -5.363], [1.535, 4.444, -5.346], [-4.611, 4.446, -5.367], [-3.083, 7.098, -5.348], [4.619, 4.446, -5.343], [3.077, 7.109, -5.357], [-1.538, 4.439, -5.354], [-0.003, 7.107, -5.351], [-4.617, 6.215, -4.719], [3.076, 3.553, -4.72], [-3.078, 3.556, -4.724], [-1.54, 6.215, -4.72], [0.004, 8.882, -4.722], [4.612, 6.221, -4.72], [-0.001, 3.549, -4.723], [1.538, 6.22, -4.721], [-4.614, 6.215, -2.832], [3.076, 3.552, -2.832], [-3.076, 3.552, -2.832], [-1.538, 6.215, -2.832], [0.0, 8.879, -2.832], [4.614, 6.215, -2.832], [0.0, 3.552, -2.832], [1.538, 6.215, -2.832], [-3.076, 5.327, -2.209], [-1.538, 7.991, -2.209], [-1.538, 2.664, -2.209], [0.0, 5.327, -2.209], [1.538, 7.991, -2.209], [0.0, 0.0, -2.209], [1.538, 2.664, -2.209], [3.076, 5.327, -2.209], [-3.076, 5.327, -0.315], [-1.538, 7.991, -0.315], [-1.538, 2.664, -0.315], [0.0, 5.327, -0.315], [1.538, 7.991, -0.315], [0.0, 0.0, -0.315], [1.538, 2.664, -0.315], [3.076, 5.327, -0.315], [-4.614, 6.215, 0.315], [3.076, 3.552, 0.315], [-3.076, 3.552, 0.315], [-1.538, 6.215, 0.315], [0.0, 8.879, 0.315], [4.614, 6.215, 0.315], [0.0, 3.552, 0.315], [1.538, 6.215, 0.315], [-4.614, 6.215, 2.203], [3.076, 3.552, 2.203], [-3.076, 3.552, 2.203], [-1.538, 6.215, 2.203], [0.0, 8.879, 2.203], [4.614, 6.215, 2.203], [0.0, 3.552, 2.203], [1.538, 6.215, 2.203], [0.0, 1.776, 2.826], [1.538, 4.44, 2.826], [-4.614, 4.44, 2.826], [-3.076, 7.103, 2.826], [4.614, 4.44, 2.826], [3.076, 7.103, 2.826], [-1.538, 4.44, 2.826], [0.0, 7.103, 2.826], [0.001, 1.778, 4.722], [1.537, 4.437, 4.719], [-4.613, 4.44, 4.715], [-3.073, 7.103, 4.715], [4.614, 4.441, 4.715], [3.075, 7.104, 4.716], [-1.538, 4.436, 4.72], [-0.001, 7.102, 4.712], [-4.611, 6.216, 5.358], [3.078, 3.55, 5.356], [-3.078, 3.55, 5.361], [-1.539, 6.211, 5.348], [0.0, 8.88, 5.342], [4.613, 6.218, 5.359], [-0.001, 3.552, 5.371], [1.538, 6.213, 5.346], [-0.002, 8.867, 7.219], [1.529, 6.217, 7.226], [-4.605, 6.212, 7.24], [-1.532, 6.215, 7.23], [4.611, 6.215, 7.241], [3.09, 3.542, 7.241], [-3.089, 3.544, 7.248], [-0.004, 3.562, 7.264], [3.07, 5.325, 7.854], [1.542, 2.663, 7.868], [-6.148, 5.323, 7.854], [-1.525, 7.982, 7.86], [1.526, 7.984, 7.864], [-3.068, 5.319, 7.872], [0.001, 5.339, 7.882], [-1.549, 2.662, 7.887], [3.028, 5.286, 9.712], [1.573, 2.7, 9.732], [-6.124, 5.302, 9.711], [-3.023, 5.293, 9.745], [1.289, 7.872, 9.742], [-1.321, 7.862, 9.749], [0.01, 5.609, 9.764], [-1.586, 2.684, 9.759], [-3.045, 7.103, 11.108], [4.609, 4.45, 11.105], [1.462, 4.467, 11.153], [-1.425, 4.463, 11.15], [-0.026, 1.779, 11.155], [-4.606, 4.387, 11.15], [3.01, 7.061, 11.196], [4.529, 6.068, 12.842], [-4.327, 6.357, 13.337], [1.494, 7.965, 13.322], [0.41, 4.605, 13.645], [-0.107, 9.915, 13.826], [-0.335, 2.124, 14.065], [-0.213, 6.892, 14.956], [3.928, 7.074, 15.768], [-2.125, 8.898, 15.309], [-2.3, 5.369, 15.69], [1.917, 8.738, 15.838], [1.918, 5.156, 15.84], [-4.227, 7.198, 15.914], [-1.917, 3.613, 17.567], [4.276, 5.108, 17.433], [-1.822, 7.285, 17.415], [0.638, 3.541, 17.44], [-5.471, 5.298, 17.304], [0.72, 7.055, 17.44], [1.81, 8.902, 18.965], [1.842, 5.288, 18.98], [-4.309, 7.064, 18.965], [3.826, 7.057, 19.467], [-2.329, 8.86, 19.511], [-2.358, 5.34, 19.575], [-0.347, 3.553, 19.94], [-0.336, 10.642, 19.879], [-0.335, 7.062, 19.913], [-2.765, 3.428, 21.498], [3.425, 5.295, 21.467], [-2.75, 7.224, 21.521], [0.82, 8.842, 21.439], [0.872, 5.319, 21.453], [0.832, 1.766, 21.416], [-0.334, 3.555, 22.915], [-0.334, 10.639, 22.936], [-0.286, 7.05, 23.003], [3.826, 7.064, 23.58], [-2.276, 8.846, 23.75], [-2.344, 5.345, 23.393], [1.797, 8.872, 23.93], [1.875, 5.269, 23.924], [-4.334, 7.076, 23.894]]}, "structure_relaxed_in_r2scan": {"lattice_angstrom": [[6.152, 5.327, 0.0], [-6.152, 5.327, 0.0], [2.689, -2.002, 40.921]], "species": ["Te", "Rh", "Te", "Rh", "Te", "Rh", "Te", "Rh", "Te", "Rh", "Rh", "Te", "Si", "Rh", "Rh", "Si", "Si", "Si", "Si", "Si", "Si", "Si", "Si", "C", "C", "C", "C", "C", "C", "C", "C", "Si", "Si", "Si", "Si", "Si", "Si", "Si", "Si", "C", "C", "C", "C", "C", "C", "C", "C", "Si", "Si", "Si", "Si", "Si", "Si", "Si", "Si", "C", "C", "C", "C", "C", "C", "C", "C", "Si", "Si", "Si", "Si", "Si", "Si", "Si", "Si", "C", "C", "C", "C", "C", "C", "C", "C", "Si", "Si", "Si", "Si", "Si", "Si", "Si", "Si", "C", "C", "C", "C", "C", "C", "C", "C", "Si", "Si", "Si", "Si", "Si", "Si", "Si", "Si", "C", "C", "C", "C", "C", "C", "C", "C", "Si", "Si", "Si", "Si", "Si", "Si", "Si", "Si", "C", "C", "C", "C", "C", "C", "C", "C", "Si", "Si", "Si", "Si", "Si", "Si", "Si", "Si", "C", "C", "C", "C", "C", "C", "C", "C", "Si", "Si", "Si", "Si", "Si", "Si", "Si", "Si", "Rh", "Rh", "Rh", "Rh", "Rh", "Rh", "Rh", "Si", "Te", "Te", "Te", "Rh", "Rh", "Rh", "Te", "Te", "Te", "Rh", "Rh", "Rh", "Rh", "Rh", "Rh", "Te", "Te", "Te", "Rh", "Rh", "Rh", "Te", "Te", "Te", "Rh", "Rh", "Rh", "Rh", "Rh", "Rh", "Te", "Te", "Te", "Rh", "Rh", "Rh", "Te", "Te", "Te", "Rh", "Rh", "Rh"], "cartesian_positions_angstrom": [[-2.124, 5.463, -15.593], [-4.665, 5.686, -15.529], [-2.075, 1.923, -15.475], [1.689, 3.585, -15.43], [4.248, 3.675, -15.434], [2.013, 6.196, -14.223], [1.362, 1.822, -13.38], [-3.009, 5.235, -12.907], [1.373, 8.414, -12.882], [5.968, 5.216, -12.81], [-1.354, 2.507, -12.815], [-0.356, 5.294, -12.783], [3.723, 5.694, -12.751], [-1.427, 7.964, -12.728], [2.14, 4.004, -12.46], [-3.075, 5.336, -10.516], [6.114, 5.331, -10.47], [-1.513, 2.633, -10.475], [-1.519, 7.988, -10.428], [1.59, 2.773, -10.398], [3.038, 5.262, -10.362], [1.542, 8.015, -10.306], [-0.036, 5.331, -10.267], [-4.623, 6.256, -9.872], [-3.054, 3.557, -9.802], [4.59, 6.199, -9.766], [1.524, 6.222, -9.766], [-0.003, 3.551, -9.744], [0.008, 8.894, -9.748], [-1.567, 6.218, -9.74], [3.134, 3.532, -9.663], [-4.616, 6.229, -7.932], [-3.064, 3.56, -7.898], [4.607, 6.21, -7.88], [-0.0, 8.89, -7.867], [-1.556, 6.219, -7.862], [-0.001, 3.545, -7.863], [1.534, 6.222, -7.854], [3.097, 3.545, -7.817], [-4.605, 4.454, -7.272], [-0.001, 1.77, -7.259], [3.075, 7.111, -7.252], [-0.008, 7.108, -7.242], [-1.537, 4.44, -7.242], [1.54, 4.442, -7.238], [-3.089, 7.095, -7.231], [4.625, 4.447, -7.218], [0.002, 1.772, -5.359], [1.537, 4.443, -5.347], [-4.609, 4.447, -5.366], [-3.082, 7.098, -5.346], [4.619, 4.444, -5.34], [3.076, 7.108, -5.356], [-1.539, 4.439, -5.352], [-0.003, 7.106, -5.35], [-4.617, 6.215, -4.716], [3.076, 3.552, -4.716], [-3.078, 3.554, -4.721], [-1.539, 6.215, -4.716], [0.006, 8.882, -4.718], [4.613, 6.22, -4.717], [-0.0, 3.55, -4.72], [1.538, 6.219, -4.718], [-4.614, 6.215, -2.832], [3.076, 3.552, -2.832], [-3.076, 3.552, -2.832], [-1.538, 6.215, -2.832], [0.0, 8.879, -2.832], [4.614, 6.215, -2.832], [0.0, 3.552, -2.832], [1.538, 6.215, -2.832], [-3.076, 5.327, -2.209], [-1.538, 7.991, -2.209], [-1.538, 2.664, -2.209], [0.0, 5.327, -2.209], [1.538, 7.991, -2.209], [0.0, 0.0, -2.209], [1.538, 2.664, -2.209], [3.076, 5.327, -2.209], [-3.076, 5.327, -0.315], [-1.538, 7.991, -0.315], [-1.538, 2.664, -0.315], [0.0, 5.327, -0.315], [1.538, 7.991, -0.315], [0.0, 0.0, -0.315], [1.538, 2.664, -0.315], [3.076, 5.327, -0.315], [-4.614, 6.215, 0.315], [3.076, 3.552, 0.315], [-3.076, 3.552, 0.315], [-1.538, 6.215, 0.315], [0.0, 8.879, 0.315], [4.614, 6.215, 0.315], [0.0, 3.552, 0.315], [1.538, 6.215, 0.315], [-4.614, 6.215, 2.203], [3.076, 3.552, 2.203], [-3.076, 3.552, 2.203], [-1.538, 6.215, 2.203], [0.0, 8.879, 2.203], [4.614, 6.215, 2.203], [0.0, 3.552, 2.203], [1.538, 6.215, 2.203], [0.0, 1.776, 2.826], [1.538, 4.44, 2.826], [-4.614, 4.44, 2.826], [-3.076, 7.103, 2.826], [4.614, 4.44, 2.826], [3.076, 7.103, 2.826], [-1.538, 4.44, 2.826], [0.0, 7.103, 2.826], [0.005, 1.781, 4.725], [1.541, 4.438, 4.723], [-4.608, 4.443, 4.715], [-3.069, 7.106, 4.715], [4.617, 4.445, 4.718], [3.081, 7.106, 4.718], [-1.535, 4.438, 4.723], [0.004, 7.106, 4.713], [-4.604, 6.22, 5.352], [3.084, 3.553, 5.356], [-3.075, 3.552, 5.36], [-1.532, 6.216, 5.345], [0.005, 8.886, 5.338], [4.62, 6.222, 5.362], [0.002, 3.554, 5.376], [1.544, 6.217, 5.344], [0.01, 8.884, 7.216], [1.546, 6.225, 7.223], [-4.592, 6.223, 7.235], [-1.521, 6.224, 7.226], [4.625, 6.226, 7.253], [3.099, 3.55, 7.243], [-3.081, 3.553, 7.251], [0.005, 3.566, 7.278], [3.086, 5.332, 7.855], [1.559, 2.668, 7.871], [-6.128, 5.335, 7.852], [-1.508, 7.993, 7.85], [1.529, 7.993, 7.861], [-3.055, 5.331, 7.863], [0.014, 5.353, 7.871], [-1.55, 2.675, 7.899], [3.047, 5.272, 9.717], [1.592, 2.671, 9.743], [-6.069, 5.359, 9.716], [-3.001, 5.31, 9.74], [1.308, 7.881, 9.75], [-1.309, 7.922, 9.743], [0.053, 5.584, 9.754], [-1.621, 2.717, 9.785], [-2.96, 7.122, 11.106], [4.675, 4.506, 11.11], [1.48, 4.447, 11.142], [-1.386, 4.52, 11.152], [-0.057, 1.837, 11.148], [-4.558, 4.393, 11.157], [2.987, 7.014, 11.227], [4.56, 6.087, 12.835], [-4.32, 6.396, 13.285], [1.479, 7.961, 13.305], [0.33, 4.598, 13.594], [-0.133, 9.889, 13.846], [-0.322, 2.086, 14.092], [-0.253, 6.938, 14.937], [3.903, 7.049, 15.766], [-2.144, 8.901, 15.321], [-2.303, 5.348, 15.711], [1.932, 8.742, 15.827], [1.917, 5.18, 15.887], [-4.223, 7.175, 15.899], [-1.936, 3.579, 17.594], [4.268, 5.091, 17.463], [-1.828, 7.294, 17.373], [0.62, 3.494, 17.398], [-5.492, 5.277, 17.241], [0.736, 7.04, 17.399], [1.736, 8.909, 18.969], [1.811, 5.245, 18.997], [-4.312, 7.012, 18.958], [3.754, 7.034, 19.469], [-2.385, 8.824, 19.515], [-2.39, 5.294, 19.605], [-0.362, 3.508, 19.906], [-0.4, 10.628, 19.863], [-0.381, 7.032, 19.843], [-2.818, 3.4, 21.49], [3.374, 5.299, 21.475], [-2.773, 7.184, 21.519], [0.744, 8.819, 21.436], [0.792, 5.296, 21.421], [0.788, 1.727, 21.387], [-0.366, 3.496, 22.904], [-0.382, 10.628, 22.989], [-0.321, 7.033, 23.021], [3.759, 7.023, 23.598], [-2.319, 8.82, 23.719], [-2.382, 5.301, 23.41], [1.774, 8.881, 23.914], [1.796, 5.205, 23.868], [-4.369, 7.066, 23.841]]}}, {"contact_face": "(001)", "contact_strains_percent": [-0.1, -5.9], "area_angstrom2": 65.5, "formula": "C64Rh35Si72Te21", "electron_barrier_eV": 1.42, "hole_barrier_eV": 1.72, "interface_energy_J_per_m2": 0.76, "rough_electron_barrier_at_the_opposite_face_eV": 1.49, "k_mesh": [4, 4, 1], "largest_force_eV_per_angstrom": 0.098, "relaxation_settled": true, "thickest_mixed_layer_angstrom": 0.4, "contact_atoms": 56, "contact_atoms_over_3.6_angstrom_from_the_semiconductors": 37, "structure_from_the_learned_potential": {"lattice_angstrom": [[-3.076, 5.327, 0.0], [-7.689, -7.991, 0.0], [1.097, 1.078, 38.312]], "species": ["Te", "Te", "Rh", "Rh", "Te", "Rh", "Rh", "Te", "Te", "Te", "Rh", "Rh", "Rh", "Rh", "Si", "Rh", "Si", "Si", "Si", "Si", "Si", "Si", "Si", "Si", "C", "C", "C", "C", "C", "C", "C", "C", "Si", "Si", "Si", "Si", "Si", "Si", "Si", "Si", "C", "C", "C", "C", "C", "C", "C", "C", "Si", "Si", "Si", "Si", "Si", "Si", "Si", "Si", "C", "C", "C", "C", "C", "C", "C", "C", "Si", "Si", "Si", "Si", "Si", "Si", "Si", "Si", "C", "C", "C", "C", "C", "C", "C", "C", "Si", "Si", "Si", "Si", "Si", "Si", "Si", "Si", "C", "C", "C", "C", "C", "C", "C", "C", "Si", "Si", "Si", "Si", "Si", "Si", "Si", "Si", "C", "C", "C", "C", "C", "C", "C", "C", "Si", "Si", "Si", "Si", "Si", "Si", "Si", "Si", "C", "C", "C", "C", "C", "C", "C", "C", "Si", "Si", "Si", "Si", "Si", "Si", "Si", "Si", "C", "C", "C", "C", "C", "C", "C", "C", "Si", "Si", "Si", "Si", "Si", "Si", "Si", "Rh", "Rh", "Rh", "Rh", "Rh", "Rh", "Rh", "Rh", "Te", "Te", "Te", "Rh", "Rh", "Te", "Te", "Te", "Rh", "Rh", "Rh", "Rh", "Te", "Te", "Te", "Rh", "Rh", "Rh", "Rh", "Rh", "Rh", "Te", "Te", "Te", "Rh", "Rh", "Rh", "Te", "Te", "Te", "Rh", "Rh", "Rh"], "cartesian_positions_angstrom": [[-6.439, -2.678, -15.487], [-9.186, -5.19, -15.356], [-2.412, -1.628, -15.422], [-4.305, -4.088, -15.41], [-4.188, 0.266, -15.322], [-7.247, -6.867, -15.273], [-8.413, -3.08, -13.803], [-8.112, -0.501, -13.598], [-3.698, -2.58, -13.247], [-0.268, -0.22, -12.891], [-2.986, -0.006, -12.819], [-8.986, -5.711, -12.796], [-4.177, 2.581, -12.768], [-5.766, 0.351, -12.803], [-6.995, -4.548, -12.431], [-6.21, -2.315, -12.089], [-3.076, 0.016, -10.502], [-1.527, 2.63, -10.473], [-4.562, 2.638, -10.483], [-6.11, 0.064, -10.489], [-6.199, -5.275, -10.347], [-4.647, -2.671, -10.33], [-3.086, 5.315, -10.305], [-7.676, -2.668, -10.31], [-3.064, -1.794, -9.853], [-9.234, -1.757, -9.81], [-4.613, -4.446, -9.783], [-3.05, 3.538, -9.774], [-6.153, -1.708, -9.746], [-4.586, 0.895, -9.764], [-1.539, 0.87, -9.751], [-7.738, -4.424, -9.682], [-3.068, -1.78, -7.921], [-4.603, 0.89, -7.891], [-3.072, 3.544, -7.877], [-4.607, -4.437, -7.879], [-1.544, 0.883, -7.871], [-9.233, -1.766, -7.865], [-6.147, -1.76, -7.856], [-7.705, -4.433, -7.829], [-1.54, -0.898, -7.265], [-4.6, -0.886, -7.265], [-6.146, 1.778, -7.268], [-7.694, -0.882, -7.252], [-6.148, -3.543, -7.251], [-3.073, 1.776, -7.248], [-7.694, -6.217, -7.242], [-9.242, -3.538, -7.236], [-7.691, -6.217, -5.347], [-6.149, -3.547, -5.352], [-4.607, -0.886, -5.362], [-9.234, -3.546, -5.344], [-7.69, -0.884, -5.35], [-6.149, 1.779, -5.365], [-1.541, -0.892, -5.362], [-3.075, 1.776, -5.354], [-9.227, -1.771, -4.717], [-4.611, -4.436, -4.724], [-3.076, -1.777, -4.724], [-7.691, -4.437, -4.723], [-6.149, -1.772, -4.725], [-4.614, 0.888, -4.726], [-3.079, 3.552, -4.721], [-1.539, 0.884, -4.723], [-9.227, -1.776, -2.832], [-4.614, -4.44, -2.832], [-3.076, -1.776, -2.832], [-7.69, -4.44, -2.832], [-6.152, -1.776, -2.832], [-4.614, 0.888, -2.832], [-3.076, 3.552, -2.832], [-1.538, 0.888, -2.832], [-7.69, -2.664, -2.209], [-6.152, 0.0, -2.209], [-4.614, 2.664, -2.209], [-6.152, -5.327, -2.209], [-4.614, -2.664, -2.209], [-3.076, 0.0, -2.209], [-1.538, 2.664, -2.209], [0.0, 0.0, -2.209], [-7.69, -2.664, -0.315], [-6.152, 0.0, -0.315], [-4.614, 2.664, -0.315], [-6.152, -5.327, -0.315], [-4.614, -2.664, -0.315], [-3.076, 0.0, -0.315], [-1.538, 2.664, -0.315], [0.0, 0.0, -0.315], [-9.227, -1.776, 0.315], [-4.614, -4.44, 0.315], [-3.076, -1.776, 0.315], [-7.69, -4.44, 0.315], [-6.152, -1.776, 0.315], [-4.614, 0.888, 0.315], [-3.076, 3.552, 0.315], [-1.538, 0.888, 0.315], [-9.227, -1.776, 2.203], [-4.614, -4.44, 2.203], [-3.076, -1.776, 2.203], [-7.69, -4.44, 2.203], [-6.152, -1.776, 2.203], [-4.614, 0.888, 2.203], [-3.076, 3.552, 2.203], [-1.538, 0.888, 2.203], [-7.69, -6.215, 2.826], [-6.152, -3.552, 2.826], [-4.614, -0.888, 2.826], [-9.227, -3.552, 2.826], [-7.69, -0.888, 2.826], [-6.152, 1.776, 2.826], [-1.538, -0.888, 2.826], [-3.076, 1.776, 2.826], [-7.692, -6.217, 4.711], [-6.158, -3.552, 4.72], [-4.616, -0.882, 4.724], [-9.231, -3.56, 4.716], [-7.691, -0.882, 4.714], [-6.155, 1.784, 4.726], [-1.526, -0.896, 4.727], [-3.071, 1.768, 4.721], [-9.224, -1.776, 5.329], [-4.615, -4.433, 5.362], [-3.077, -1.766, 5.371], [-7.694, -4.442, 5.342], [-6.156, -1.772, 5.353], [-4.621, 0.894, 5.367], [-3.068, 3.529, 5.374], [-1.534, 0.877, 5.34], [-9.222, -1.778, 7.2], [-6.173, -1.774, 7.235], [-7.712, -4.468, 7.233], [-4.627, 0.902, 7.257], [-1.514, 0.897, 7.228], [-4.629, -4.435, 7.254], [-3.084, -1.738, 7.261], [-3.024, 3.5, 7.284], [-10.737, -2.705, 7.788], [-6.158, -5.33, 7.834], [-7.706, -2.678, 7.843], [-4.629, -2.643, 7.867], [-3.075, 0.047, 7.877], [-6.166, 0.001, 7.885], [-4.627, 2.684, 7.897], [-9.185, -5.374, 7.911], [-7.688, -7.858, 9.622], [-6.493, -5.38, 9.694], [-7.757, -2.731, 9.712], [-4.687, -2.563, 9.731], [-2.98, 0.364, 9.737], [-4.712, 2.764, 9.759], [-6.194, -0.053, 9.766], [-8.796, -5.883, 10.04], [-7.889, -0.878, 11.074], [-4.483, -0.753, 11.093], [-6.159, -3.591, 11.109], [-6.282, 1.769, 11.133], [-1.539, -0.708, 11.139], [-9.383, -3.477, 11.142], [-3.385, 1.996, 11.368], [-7.498, -6.963, 12.63], [-4.876, -4.576, 13.277], [-4.908, 3.118, 13.324], [-0.696, -0.26, 14.724], [-6.46, -5.973, 14.815], [-8.193, -4.032, 14.849], [-5.48, -1.408, 14.844], [-2.834, 1.168, 14.942], [-3.568, -3.148, 15.027], [-7.517, -2.033, 16.399], [-2.441, 3.232, 16.483], [-4.889, 0.537, 16.448], [-10.208, -2.074, 16.932], [-5.093, 3.193, 16.962], [-7.674, 0.549, 16.936], [-7.306, -4.752, 17.308], [-2.137, 0.495, 17.382], [-4.804, -2.152, 17.371], [-8.71, -1.044, 18.938], [-3.367, 4.467, 18.989], [-6.096, 1.607, 18.886], [-6.848, -2.746, 18.914], [-1.628, 2.62, 18.926], [-4.214, -0.106, 18.906], [-7.308, -4.802, 20.496], [-2.202, 0.586, 20.44], [-4.772, -2.226, 20.381], [-10.304, -2.056, 21.198], [-5.043, 3.261, 20.752], [-7.657, 0.527, 20.997], [-7.544, -2.094, 21.405], [-2.425, 3.292, 21.419], [-4.978, 0.502, 21.337]]}, "structure_relaxed_in_r2scan": {"lattice_angstrom": [[-3.076, 5.327, 0.0], [-7.689, -7.991, 0.0], [1.223, 1.114, 38.359]], "species": ["Te", "Te", "Rh", "Rh", "Te", "Rh", "Rh", "Te", "Te", "Te", "Rh", "Rh", "Rh", "Rh", "Si", "Rh", "Si", "Si", "Si", "Si", "Si", "Si", "Si", "Si", "C", "C", "C", "C", "C", "C", "C", "C", "Si", "Si", "Si", "Si", "Si", "Si", "Si", "Si", "C", "C", "C", "C", "C", "C", "C", "C", "Si", "Si", "Si", "Si", "Si", "Si", "Si", "Si", "C", "C", "C", "C", "C", "C", "C", "C", "Si", "Si", "Si", "Si", "Si", "Si", "Si", "Si", "C", "C", "C", "C", "C", "C", "C", "C", "Si", "Si", "Si", "Si", "Si", "Si", "Si", "Si", "C", "C", "C", "C", "C", "C", "C", "C", "Si", "Si", "Si", "Si", "Si", "Si", "Si", "Si", "C", "C", "C", "C", "C", "C", "C", "C", "Si", "Si", "Si", "Si", "Si", "Si", "Si", "Si", "C", "C", "C", "C", "C", "C", "C", "C", "Si", "Si", "Si", "Si", "Si", "Si", "Si", "Si", "C", "C", "C", "C", "C", "C", "C", "C", "Si", "Si", "Si", "Si", "Si", "Si", "Si", "Rh", "Rh", "Rh", "Rh", "Rh", "Rh", "Rh", "Rh", "Te", "Te", "Te", "Rh", "Rh", "Te", "Te", "Te", "Rh", "Rh", "Rh", "Rh", "Te", "Te", "Te", "Rh", "Rh", "Rh", "Rh", "Rh", "Rh", "Te", "Te", "Te", "Rh", "Rh", "Rh", "Te", "Te", "Te", "Rh", "Rh", "Rh"], "cartesian_positions_angstrom": [[-6.373, -2.846, -15.622], [-9.324, -5.246, -15.369], [-2.478, -1.581, -15.436], [-3.992, -4.014, -15.291], [-4.416, 0.21, -15.422], [-7.383, -6.978, -15.281], [-8.316, -3.083, -13.91], [-8.043, -0.508, -13.669], [-3.62, -2.496, -13.19], [-0.346, -0.145, -12.91], [-3.072, 0.13, -12.781], [-9.024, -5.657, -12.82], [-4.099, 2.617, -12.757], [-5.76, 0.417, -12.741], [-6.947, -4.531, -12.473], [-6.286, -2.248, -12.033], [-3.079, 0.028, -10.482], [-1.518, 2.637, -10.475], [-4.55, 2.64, -10.479], [-6.109, 0.08, -10.47], [-6.201, -5.277, -10.367], [-4.633, -2.687, -10.334], [-3.093, 5.31, -10.308], [-7.706, -2.685, -10.291], [-3.061, -1.789, -9.857], [-9.246, -1.76, -9.801], [-4.615, -4.45, -9.772], [-3.047, 3.54, -9.766], [-6.15, -1.714, -9.787], [-4.586, 0.904, -9.741], [-1.54, 0.876, -9.75], [-7.732, -4.433, -9.672], [-3.068, -1.783, -7.921], [-4.604, 0.892, -7.879], [-3.068, 3.542, -7.876], [-4.61, -4.442, -7.88], [-1.543, 0.882, -7.874], [-9.239, -1.773, -7.868], [-6.147, -1.77, -7.873], [-7.71, -4.437, -7.828], [-1.541, -0.9, -7.26], [-4.606, -0.893, -7.268], [-6.152, 1.775, -7.259], [-7.692, -0.892, -7.259], [-6.151, -3.548, -7.25], [-3.072, 1.774, -7.237], [-7.696, -6.22, -7.234], [-9.242, -3.542, -7.225], [-7.693, -6.22, -5.345], [-6.15, -3.549, -5.354], [-4.609, -0.891, -5.364], [-9.236, -3.548, -5.342], [-7.69, -0.889, -5.354], [-6.151, 1.778, -5.362], [-1.542, -0.895, -5.361], [-3.074, 1.775, -5.351], [-9.226, -1.773, -4.716], [-4.612, -4.44, -4.725], [-3.077, -1.778, -4.722], [-7.69, -4.438, -4.721], [-6.149, -1.773, -4.724], [-4.614, 0.886, -4.726], [-3.079, 3.55, -4.716], [-1.539, 0.882, -4.719], [-9.227, -1.776, -2.832], [-4.614, -4.44, -2.832], [-3.076, -1.776, -2.832], [-7.69, -4.44, -2.832], [-6.152, -1.776, -2.832], [-4.614, 0.888, -2.832], [-3.076, 3.552, -2.832], [-1.538, 0.888, -2.832], [-7.69, -2.664, -2.209], [-6.152, 0.0, -2.209], [-4.614, 2.664, -2.209], [-6.152, -5.327, -2.209], [-4.614, -2.664, -2.209], [-3.076, 0.0, -2.209], [-1.538, 2.664, -2.209], [0.0, 0.0, -2.209], [-7.69, -2.664, -0.315], [-6.152, 0.0, -0.315], [-4.614, 2.664, -0.315], [-6.152, -5.327, -0.315], [-4.614, -2.664, -0.315], [-3.076, 0.0, -0.315], [-1.538, 2.664, -0.315], [0.0, 0.0, -0.315], [-9.227, -1.776, 0.315], [-4.614, -4.44, 0.315], [-3.076, -1.776, 0.315], [-7.69, -4.44, 0.315], [-6.152, -1.776, 0.315], [-4.614, 0.888, 0.315], [-3.076, 3.552, 0.315], [-1.538, 0.888, 0.315], [-9.227, -1.776, 2.203], [-4.614, -4.44, 2.203], [-3.076, -1.776, 2.203], [-7.69, -4.44, 2.203], [-6.152, -1.776, 2.203], [-4.614, 0.888, 2.203], [-3.076, 3.552, 2.203], [-1.538, 0.888, 2.203], [-7.69, -6.215, 2.826], [-6.152, -3.552, 2.826], [-4.614, -0.888, 2.826], [-9.227, -3.552, 2.826], [-7.69, -0.888, 2.826], [-6.152, 1.776, 2.826], [-1.538, -0.888, 2.826], [-3.076, 1.776, 2.826], [-7.691, -6.211, 4.714], [-6.154, -3.549, 4.722], [-4.612, -0.876, 4.725], [-9.228, -3.555, 4.72], [-7.69, -0.878, 4.713], [-6.152, 1.786, 4.727], [-1.523, -0.893, 4.729], [-3.067, 1.771, 4.725], [-9.224, -1.769, 5.327], [-4.61, -4.43, 5.361], [-3.072, -1.761, 5.365], [-7.691, -4.434, 5.344], [-6.152, -1.765, 5.345], [-4.616, 0.902, 5.369], [-3.063, 3.533, 5.373], [-1.527, 0.88, 5.344], [-9.22, -1.763, 7.198], [-6.164, -1.761, 7.222], [-7.709, -4.452, 7.241], [-4.621, 0.915, 7.264], [-1.505, 0.902, 7.24], [-4.622, -4.432, 7.256], [-3.077, -1.73, 7.254], [-3.017, 3.506, 7.29], [-10.72, -2.699, 7.8], [-6.156, -5.316, 7.836], [-7.697, -2.653, 7.834], [-4.62, -2.634, 7.846], [-3.071, 0.053, 7.875], [-6.154, 0.006, 7.89], [-4.626, 2.701, 7.909], [-9.174, -5.374, 7.914], [-7.633, -7.896, 9.639], [-6.486, -5.339, 9.694], [-7.715, -2.637, 9.698], [-4.683, -2.57, 9.695], [-2.962, 0.345, 9.732], [-4.733, 2.782, 9.781], [-6.169, -0.072, 9.775], [-8.782, -5.915, 10.055], [-7.903, -0.814, 11.092], [-4.444, -0.792, 11.096], [-6.16, -3.537, 11.087], [-6.34, 1.739, 11.139], [-1.504, -0.669, 11.162], [-9.27, -3.475, 11.141], [-3.431, 1.952, 11.351], [-7.44, -6.935, 12.541], [-4.948, -4.469, 13.275], [-4.982, 3.057, 13.269], [-0.631, -0.318, 14.516], [-6.461, -6.025, 14.741], [-8.237, -4.09, 14.803], [-5.525, -1.394, 14.734], [-2.825, 1.054, 14.948], [-3.603, -3.125, 15.069], [-7.51, -2.054, 16.317], [-2.482, 3.164, 16.431], [-4.949, 0.458, 16.428], [-10.263, -2.13, 16.825], [-5.091, 3.127, 16.952], [-7.704, 0.497, 16.975], [-7.338, -4.815, 17.253], [-2.189, 0.424, 17.38], [-4.83, -2.204, 17.388], [-8.832, -1.184, 18.964], [-3.328, 4.494, 18.987], [-6.084, 1.614, 18.891], [-6.921, -2.82, 18.849], [-1.624, 2.59, 18.903], [-4.239, -0.139, 18.895], [-7.344, -4.808, 20.562], [-2.243, 0.569, 20.458], [-4.86, -2.276, 20.284], [-10.28, -2.06, 21.167], [-5.029, 3.297, 20.72], [-7.724, 0.43, 20.884], [-7.547, -2.118, 21.431], [-2.452, 3.281, 21.415], [-5.08, 0.41, 21.318]]}}], "notes_on_the_results": {"notes": ["in 1 of its 2 cells the two crystals have mixed, so the interface isn't abrupt: the barrier there is that of the mixed layer found, and not of the contact's own crystal and face, and the interface energy includes the heat of that reaction, as far as this thin cell and short search let it go", "the search could add or remove atoms at the chemical potentials given, as if from a reservoir, and the interface energy includes what that gained; had the two crystals been their only source, with pure elements left over, the same cells would give 1.18 J/m², or less if those elements reacted in turn"]}, "run_times": ["structure search with the learned potential PET-MAD, 2 runs (192 to 201 atoms): 697 to 964 s each on 16 vCPUs (Intel Xeon).", "r²SCAN relaxation in our DFT code, 2 runs (192 to 201 atoms): 231 to 314 s each on 16 vCPUs (AMD EPYC).", "r²SCAN single point in our DFT code (201 atoms): 1,495 s on 16 vCPUs (Intel Xeon).", "r²SCAN single point in our DFT code (192 atoms): 417 s on 16 vCPUs (Intel Xeon)."]}